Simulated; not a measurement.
{"formula": "Pb3V2O8", "space_group": "P2_1/c", "property": "electric field gradients and quadrupole couplings", "method": {"name": "r²SCAN", "program": "dft", "known_error": "In our tests on 74 crystals, 83 quadrupole couplings of various elements lay typically 10% from the measured ones, and within 25% four times in five, though small ones can be far off."}, "notes": ["The gradients are for atoms at rest. Vzz is the tensor's principal value of largest size. A coupling is the size of eQVzz/h, for the isotope's tabulated quadrupole moment Q (Stone, IAEA, INDC(NDS)-0833, 2021). A site's number counts its element's sites in the structure's order.", "Spin–orbit coupling is left out, which can move the gradients at and beside Pb. In our tests it moved some heavy elements' by next to nothing, and Bi's in Bi₂Se₃ by over half.", "We haven't compared a gradient at Pb1 and Pb2 with measurement, so the known error doesn't cover it.", "The remaining notes are on the crystal's structure and ground state.", "In our tests on thirteen oxides of pentavalent V, the gap in r²SCAN was from 13% narrower than the measured one to 30% wider, and more often wider.", "With spin–orbit coupling a gap in r²SCAN is usually too narrow, so it needn't be nearer the real one than the gap without."], "caution": "Some of these results are doubtful; see the notes after them.", "structure": {"cell": {"a": 7.459, "b": 6.332, "c": 9.411, "beta": 114.83}, "sites": [["Pb", "2a", 0, 0, 0], ["Pb", "4e", 0.3849, 0.0989, 0.7889], ["V", "4e", 0.2038, 0.5195, 0.9027], ["O", "4e", 0.036, 0.044, 0.7245], ["O", "4e", 0.2464, 0.1993, 0.524], ["O", "4e", 0.2772, 0.7381, 0.0176], ["O", "4e", 0.3309, 0.0259, 0.2878]], "relaxed_in": "r²SCAN", "starting_structure": "a calculated one from the Materials Project"}, "values": {"sites": {"Pb1": {"Vzz_1e21_V_per_m2": -12.4, "asymmetry": 0.89}, "Pb2": {"Vzz_1e21_V_per_m2": -20.5, "asymmetry": 0.33}, "V": {"Vzz_1e21_V_per_m2": 2.62, "asymmetry": 0.42, "Vzz_axis": "at 68° to its shortest bond (to O)", "isotope": "51V", "quadrupole_coupling_size_MHz": 3.29, "highest_NQR_line_MHz": 0.693}, "O1": {"Vzz_1e21_V_per_m2": -2.27, "asymmetry": 0.89, "isotope": "17O", "quadrupole_coupling_size_MHz": 1.4, "highest_NQR_line_MHz": 0.378}, "O2": {"Vzz_1e21_V_per_m2": 1.81, "asymmetry": 0.98, "isotope": "17O", "quadrupole_coupling_size_MHz": 1.12, "highest_NQR_line_MHz": 0.298}, "O3": {"Vzz_1e21_V_per_m2": 0.89, "asymmetry": 0.76, "isotope": "17O", "quadrupole_coupling_size_MHz": 0.549, "highest_NQR_line_MHz": 0.151}, "O4": {"Vzz_1e21_V_per_m2": -2.71, "asymmetry": 0.68, "isotope": "17O", "quadrupole_coupling_size_MHz": 1.68, "highest_NQR_line_MHz": 0.467}}}, "ground_state": {"method": "r²SCAN", "program": "dft", "energy_above_hull_meV_per_atom": 0, "magnetic_order": "none"}, "notes_on_the_results": {"notes": ["By Löwdin's projections, V's d orbitals hold 3.29 electrons, and dxy + dx²−y² − (dxz + dyz)/2 − dz² is +0.05, with z along the axis of Vzz. These counts move charge from anions to cations, so they compare only between sites with like neighbours, and to about 0.03 electron. A positive imbalance makes Vzz more positive, but uneven p orbitals, which aren't counted, often outweigh it.", "Where the asymmetry is near 1, Vzz's sign and axis say little."]}, "run_times": {"this_property": ["r²SCAN single point with electric field gradients (26 atoms, 100 k-points): 14 s on 16 vCPUs (AMD EPYC).", "r²SCAN single point (26 atoms, 100 k-points): 25 s on 16 vCPUs (AMD EPYC).", "Together these used 10 vCPU-minutes."]}}